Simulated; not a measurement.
{"formula": "LaSb3O9", "space_group": "Cmcm", "property": "point defect", "of": {"defect": "Mg on La's site"}, "method": {"name": "r²SCAN supercell at one k-point, searched from several starting structures in PBEsol, corrected for its size, and set against HSE06's band edges", "program": "VASP 6.6.1, with our DFT code for the band edges and the permittivity, and pydefect 0.10.1 for the correction", "known_error": "Twenty-four acceptors' levels were 0.26 eV from measured ones on average, and mostly too deep, and localised holes were up to 0.8 eV too deep; formation energies were 0.5 eV off for Schottky and Frenkel pairs, nearly all in halides, and a like calculation of neutral oxygen vacancies was 0.8 eV off."}, "notes": ["Charges from +1 to −1 were calculated, in a supercell of 104 atoms whose images lie 11.0 Å apart. There, at one mean-value k-point, away from Γ, VASP relaxed ten defect structures with PBEsol, and then, with r²SCAN, the best at each charge that the defect held. A relaxation stops, often at its first step in the second functional, once it is predicted to gain under 4 meV more in the first or 8 meV in the second, and that gain is counted. One that runs out of steps may have up to 50 meV left. The size correction (after Kumagai and Oba) uses a static permittivity of 12.7 to 19.9 by axis.", "O₂ is taken as no richer than at 1000 K and 1 bar, and all else is at 0 K.", "The remaining notes are on the crystal's structure and ground state.", "The gap in r²SCAN is typically 20 to 30% too narrow, by our tests."], "caution": "Some of these results are doubtful; see the notes after them.", "values": {"host_band_gap_eV": 3.51, "stable_charges": [0, -1], "further_charges_may_be_stable": true, "transition_levels": [{"charges": "0/-1", "above_valence_band_eV": 0.97, "below_conduction_band_eV": 2.54, "kind": "hole localised at the defect"}], "formation_energy_with_fermi_level_at_valence_band_top_eV": {"+1": 3.8, "0": 3.62, "-1": 4.59}, "formation_energy_with_fermi_level_in_mid_gap_eV": 2.84, "growth_for_these_energies": {"favours_the_defect": "most", "chemical_potentials_from_elements_at_0_K_eV": {"Mg": -6.39, "La": -9.38}, "in_equilibrium_with": ["O₂ gas at 1000 K and 1 bar", "solid SbO₂ from the Materials Project", "solid MgSb₂O₆ from the Materials Project"]}, "unpaired_electrons": {"0": 1, "-1": 0}, "capture_of_a_carrier": {"charge_before": 0, "captures": "electron", "zero_phonon_line_eV": 2.54, "relaxation_energy_eV": 1.2, "mean_phonon_energy_meV": 63, "huang_rhys_factor": 19.1, "classical_barrier_to_nonradiative_capture_eV": 0.38, "emission_peak_if_radiative_eV": 1.34, "emission_width_at_300_K_eV": 0.71}}, "structure": {"cell": {"a": 6.556, "b": 8.894, "c": 11.816}, "sites": [["La", "4c", 0, 0.2552, 0.25], ["Sb", "4a", 0, 0, 0], ["Sb", "8f", 0, 0.3783, 0.5917], ["O", "4c", 0, 0.5607, 0.25], ["O", "8f", 0, 0.1638, 0.6151], ["O", "8f", 0, 0.3961, 0.074], ["O", "16h", 0.196, 0.112, 0.0984]], "relaxed_in": "r²SCAN", "starting_structure": "a measured one from the Crystallography Open Database"}, "ground_state": {"method": "r²SCAN", "program": "our DFT code", "energy_above_hull_meV_per_atom": 0, "magnetic_order": "none"}, "notes_on_the_results": {"notes": ["Aligned by the mean electrostatic potential, HSE06's valence-band top lies 0.87 eV below r²SCAN's, and its conduction-band bottom 0.28 eV above r²SCAN's, whose gap is 2.37 eV with the supercell's settings. These values leave out spin–orbit coupling, which hardly changes the ground state's gap. Unless it is said below, a deep level stays put while those edges move, so its depth changes by that edge's shift.", "At the level (0/−1) the hole is localised on a single O (one with 2 Sb neighbours). Its energy is taken from the orbital that it empties, in the distorted cell with that orbital filled, since r²SCAN would spread it out, and moves with the valence-band top from r²SCAN to HSE06. It isn't known whether the defect can turn positive, since no starting structure put a second hole into the first one's distortion.", "At a charge of −1, it has 4 O at 2.15 Å, where La had 7 O at 2.43 to 2.72 Å (of which 3 O are now 2.88 to 3.93 Å away), and lies 0.8 Å off the site. At a charge of 0 the defect has the localised hole. 80% of its orbital is on one O. The O's 2 bonds to Sb, of 1.96 to 1.99 Å, lengthen by 0.12 Å. Farther out, one Mg at 2.88 Å moves most, by 0.18 Å.", "At a charge of +1 it or the atoms near it can rearrange, but the best such structure that was found misses being stable by 0.18 eV where it comes nearest: it has 4 O at 2.08 to 2.11 Å, where La had 7 O at 2.43 to 2.72 Å (of which 3 O are now 2.80 to 3.08 Å away), and lies 0.5 Å off the site, and one O atom has moved 1.3 Å off its site, and two O have formed a bond of 1.53 Å.", "At a charge of 0 the defect can capture an electron from the conduction-band bottom, which frees 2.54 eV. The atoms then move, by 2.5 amu^½ Å in mass-weighted distance, and give 1.20 eV to phonons, so the emission peaks at 1.34 eV. Of that relaxation, 0.33 eV is the correction for the cell's size, mostly for the ions' polarisation beyond it. The motion and its forces are only those within the cell. By the forces that set off that motion, the phonons' mean energy is 63 meV, and so the Huang–Rhys factor is 19. That makes the band 0.65 eV wide at half its height in the cold, and 0.71 eV at 300 K. The two states' parabolas cross 0.38 eV up, which is the classical barrier to capture without light. Any error in HSE06's gap passes into these energies. Stiff modes rule the phonons' mean energy, so the Huang–Rhys factor is a lower bound. In our tests in GaN, this method's emission peaks were 0.15 to 0.9 eV too low.", "By this method a hole also traps itself in the perfect crystal, by 0.43 eV, so no more than the rest of its depth binds it to the defect.", "Only the nearest neighbours are listed, so longer bonds may be left out. HSE06 often makes so wide a gap too narrow, by a few tenths of an eV or, in the widest, by over 2 eV, so levels may lie further from one edge or both than is given, and one just inside the true gap may be missed. The edges' error also passes into the formation energies of charged states, and of those with a shallow or localised carrier.", "The remaining notes are on the crystal's structure and ground state.", "The crystal's relaxation began in space group P2_1/m with 26 atoms in the primitive cell, and ended within 0.03 Å of the higher symmetry of space group Cmcm."]}, "run_times": {"this_property": ["Our DFT code, r²SCAN single point (26 atoms, 24 k-points): 29 s on 4 vCPUs (Intel Xeon).", "Our DFT code, r²SCAN single point (26 atoms, 120 k-points): 14 s on 16 vCPUs (AMD EPYC).", "Our DFT code, HSE06 single point (26 atoms, 24 k-points): 1.8 min on 16 vCPUs (AMD EPYC).", "Our DFT code, r²SCAN single point with band energies (26 atoms, 72 k-points, bands at 4 k-points): 9 s on 16 vCPUs (AMD EPYC).", "Our DFT code, r²SCAN DFPT Γ-point phonons, permittivity and Born charges with their ground state (26 atoms, 48 k-points, further k-points of its own for the field's response): 2.1 min on 16 vCPUs (AMD EPYC).", "pydefect, finite-size charge corrections, 15 runs: 2 to 3 s each on 4 vCPUs, summing to 35 s.", "Its runs, timed or not, include those on the perfect crystal, and any on an element, but not those behind its hull of competing phases."]}}